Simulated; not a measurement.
{"formula": "Ba2LaMg9", "space_group": "R-3m", "property": "optical response and colour of a metal", "method": {"name": "r²SCAN", "program": "dft", "known_error": "In our tests on 21 metals, its reflectance near 633 nm missed the measured one by 4 percentage points in the median, but by 19 to 28 in copper, TiN and AuAl₂, and in an earlier test by 38 in VN."}, "notes": ["The spectrum is that of independent particles, without local fields or spin–orbit coupling. The free electrons' damping isn't calculated, but taken as 0.1 eV. The transitions between bands are smeared by 0.1 eV, and their lifetimes, which would smooth peaks and dips, are left out.", "A reflectance is a flat surface's at normal incidence, and the colour is that of its mirror reflection in daylight. They and ε are means over polarisations. The film is free-standing and has that mean ε, and the sunlight is AM1.5G. The sphere is far smaller than the wavelength, and a value for a range is a mean over photon energy. The dip is the lowest clear local minimum from 390 to 750 nm, and its place is only rough.", "r²SCAN misplaces the f levels of La, so the transitions from or to them are unreliable.", "The lowest plasmon is taken as the first energy at which ε₁ rises through zero with an ε₂ under 2, or under 5 if that zero is sharp. The strongest peak of energy loss can lie far higher. Over 8 eV ε₁ often grazes zero, so the plasmon can be many eV wide, and another zero could have counted. Its energy hasn't been tested against measurement."], "structure": {"cell": {"a": 6.342, "c": 31.055}, "sites": [["Ba", "6c", 0, 0, 0.1421], ["La", "3a", 0, 0, 0], ["Mg", "3b", 0, 0, 0.5], ["Mg", "6c", 0, 0, 0.3338], ["Mg", "18h", 0.1667, 0.8333, 0.2548]], "relaxed_in": "r²SCAN", "starting_structure": "a calculated one from the Alexandria database"}, "values": {"unscreened_plasma_energy_of_free_electrons_eV": 3.13, "least_unscreened_plasma_energy_over_polarisations_eV": 2.97, "polarisation_of_plasmon_and_onset": "none, as they are those of the mean ε", "lowest_plasmon_eV": 9.46, "interband_onset_eV": null, "reflectance_percent": {"450 nm": 59, "550 nm": 52, "633 nm": 62, "650 nm": 64}, "permittivity_at_633_nm": {"ε1": -7.7, "ε2": 11}, "dip_in_reflectance": {"wavelength_nm": 550, "reflectance_percent": 52}, "interband_ε2": {"0.5 eV": 95, "0.75 eV": 55, "1 eV": 39, "1.25 eV": 22, "1.5 eV": 19, "2 eV": 11, "3 eV": 9.8, "5 eV": 2.0}, "plasmonic_quality_−ε1/ε2_at_633_nm": 0.7, "colour_CIELAB": {"L*": 79, "a*": 6, "b*": -4, "C*": 7}, "sunlight_absorbed_by_an_opaque_piece_percent": 33, "daylight_through_a_10_nm_film_percent": 34, "width_of_hyperbolic_range_eV": 0.0, "absorption_of_a_small_sphere_in_water_um2_per_um3": {"400 to 700 nm": 22, "700 to 1350 nm": 5.2}, "mean_interband_ε2_from_800_to_2500_nm": 41}, "ground_state": {"method": "r²SCAN", "program": "dft", "energy_above_hull_meV_per_atom": 50, "magnetic_order": "none"}, "notes_on_the_results": {"notes": ["The free electrons' plasma energy is 3.13 eV (3.2 across c and 3.0 along c). With the transitions between bands, the lowest plasmon lies at 9.46 eV, where the mean ε₁ rises through zero and ε₂, with the free electrons' part, is 0.17.", "Up to 8 eV, the mean ε₂ of the transitions between bands has a local peak of 13 at 2.4 eV. It is already over 1 at 0.3 eV, the lowest energy that is looked at, so no onset is given. A clear window, in which it stays under 1 just above the plasmon, is looked for only where the plasmon lies under 5 eV.", "At 633 nm, depending on the polarisation, it reflects 64% across c and 57% along c, a contrast of 7 points.", "The absorption of a small sphere of it in water has no strong, clear peak between 0.5 and 5 eV, but rises to 265 μm² per μm³ by 5 eV. The sphere's plasmon needs ε₁ near −3.5 and a small ε₂."]}, "run_times": {"this_property": ["r²SCAN single point with independent-particle optics (12 atoms, 196 k-points, 183 bands, k·p interpolation between the k-points): 2.0 min on 4 vCPUs (AMD EPYC)."]}}